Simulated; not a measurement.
{"formula": "TiCoPdSn", "space_group": "F-43m", "property": "plasma frequency and Fermi velocity", "method": {"name": "r²SCAN", "program": "The DFT code and BoltzTraP2 26.3.1", "known_error": "In our tests on 28 metals, its plasma frequencies missed the measured ones by 13% in the median and were mostly too high, most of all in the magnets Fe and FeSn, at 1.7 and 2.6 times the measured."}, "notes": ["BoltzTraP2 interpolated the bands from 1248 irreducible k-points. The sums over the Fermi surface are at 300 K, without spin–orbit coupling, averaged over magnetic domains. The plasma frequency is Drude's, unscreened. All electrons are taken to have one mean free path λ, which isn't calculated. Correlations that make electrons heavier are left out.", "These are the figures of the magnetic order that is given, and can change much with that order.", "The remaining notes are on the crystal's structure and ground state.", "r²SCAN puts the magnetic metals Cr, Fe and Co too low in energy beside many of their compounds, so one that has been made can seem unstable, most of all where that element is among its competing phases.", "r²SCAN can give a metal moments that are too large, or that the real one lacks, and can choose the wrong order."], "caution": "The crystal's structure or ground state is in some doubt; see the notes after the results.", "structure": {"cell": {"a": 6.285}, "sites": [["Ti", "4a", 0, 0, 0], ["Co", "4c", 0.25, 0.25, 0.25], ["Pd", "4d", 0.75, 0.75, 0.75], ["Sn", "4b", 0.5, 0.5, 0.5]], "relaxed_in": "r²SCAN", "starting_structure": "a calculated one from the Alexandria database"}, "values": {"plasma_frequency_eV": 2.2, "rms_fermi_velocity_1e5_m_per_s": 2.5, "resistivity_times_mean_free_path_1e-16_ohm_m2": 27.8}, "ground_state": {"method": "r²SCAN", "program": "dft", "energy_above_hull_meV_per_atom": 97, "magnetic_order": "antiferromagnetic"}, "notes_on_the_results": {"notes": ["On their own k-mesh, these sums have 0.46 states per eV and atom at the Fermi level.", "The remaining notes are on the crystal's structure and ground state.", "In its magnetic order, a distortion shifts atoms by up to 0.01 Å, which is averaged out in the structure that is given."]}, "run_times": {"this_property": ["r²SCAN single point with band energies, 8 runs (8 atoms, 864 k-points, spin-polarised): from 16 s (bands at 169 k-points) to 41 s (bands at 512 k-points) on 16 vCPUs, summing to 2.9 min.", "BoltzTraP2, band interpolation and Boltzmann transport, 4 runs (8 atoms, 8 bands): from 6 s (88 irreducible k-points) to 11 s (1,248 irreducible k-points) on 4 vCPUs (AMD EPYC), summing to 31 s.", "Together these used 49 vCPU-minutes."]}}